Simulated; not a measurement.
{"property": "migration barrier, by several methods", "host": "ZnTe", "host_structure": "zinc-blende", "defect": "interstitial Ta", "charge": 1, "unpaired_electrons": 2, "definition": "The highest point of the lowest path that was found on which the guest can travel without end in at least one direction, counted from the defect's lowest form (a form is a relaxed local minimum), at a fixed charge and spin. As for diffusion in equilibrium, the path needn't pass through that form, though a guest that starts there has to get out of it first. The guest may take a host atom's site while that atom stays beside it (within 3.3 Å for the lowest form, unless the path has a lower one, and about 4.7 Å on the way, or 0.3 Å more in the larger cell). It leaves out the energy to form the defect, and any trapping at others. That path is r²SCAN's, for travel in all three dimensions. A rough first look in r²SCAN tried the charges +4, +3, +2, +1 and 0. This one was taken as the lowest of those over part of the gap. It needn't be the stable one at a given Fermi level.", "in_every_method": "The structures are r²SCAN's, in fixed supercells on the host's r²SCAN lattice, and the other methods' values are at those. A method shares the doubts of those that it builds on. There is no zero-point, thermal or spin–orbit term, and the two functionals have no added dispersion term. The number of unpaired electrons is held. A charged cell has a uniform background, and no correction, which would nearly cancel in a barrier.", "check_against_measurements": "Only the two functionals were set against measurements of anything like this defect. The search can miss a lower form or path, which no later method would mend, and a measured barrier can include trapping or be along a harder direction.", "methods": [{"method": "r²SCAN", "program": "dft", "how": "Plane-wave PAW DFT, on the host's r²SCAN lattice, with the supercell fixed and all atoms free. Forms were relaxed from many starts and joined by climbing-image elastic bands, in r²SCAN at 420 eV, in 64 sites with 2×2×2 k-points. The search then went on from its low forms and hops in 128 sites with one mean-value k-point. In all it took 168 relaxations and 81 bands in r²SCAN. r²SCAN's barrier is from single points on the deciding structures, at 520 eV with 2×2×2 k-points. Those runs were made earlier, and aren't among the times below.", "known_error": "It missed 10 loosely measured barriers of interstitials, most in nitrides, by 0.43 eV on average (at worst 1.15 too low).", "doubts": ["Some of these results are doubtful; see the notes after them."], "barrier_eV": 1.34, "notes_on_the_results": {"doubts": ["The search reached its limit of time before it had tried every likely hop, so a lower path is likelier than usual."]}}, {"method": "HSE06", "program": "dft", "how": "r²SCAN's value, plus the change from r²SCAN to HSE06 in self-consistent single points, in 64 sites at 520 eV with 2×2×2 k-points.", "known_error": "With its own structures it did about as well as r²SCAN on those.", "barrier_eV": 1.35}, {"method": "RPA+ on r²SCAN's orbitals", "program": "dft", "how": "r²SCAN's value, plus the change from r²SCAN to exact exchange with random-phase correlation and a local short-range correction, evaluated once on r²SCAN's orbitals. That is for the whole cell of 64 sites at 500 eV, without the cores' correlation, at the one k-point (½, ½, 0).", "known_error": "It wasn't checked on this sort of defect, and was no nearer than r²SCAN to other guests' measured barriers. Another k-point moved its change by up to 0.24 eV in a test with a small gap, and by 0.03 or less in four others.", "barrier_eV": 1.26, "each_run_with_its_scf": ["60.8 minutes on 60 vCPUs, with 40 GiB", "46.0 minutes on 60 vCPUs, with 40 GiB"]}, {"method": "RPA+ on HSE06's orbitals", "program": "dft", "how": "HSE06's value, plus the change from HSE06 to exact exchange with random-phase correlation and a local short-range correction, evaluated once on HSE06's orbitals. That is for the whole cell of 64 sites at 500 eV, without the cores' correlation, at the one k-point (½, ½, 0).", "known_error": "It wasn't checked on this sort of defect, and was no nearer than r²SCAN to other guests' measured barriers. Other k-points moved its change by up to 0.05 eV in five hops in Si and Ge.", "barrier_eV": 1.28, "each_run_with_its_scf": ["119.6 minutes on 60 vCPUs, with 57 GiB", "95.0 minutes on 60 vCPUs, with 57 GiB"]}, {"method": "CCSD(T) embedded in RPA+", "program": "dft", "how": "The value in RPA+ on HSE06's orbitals, plus the change when coupled cluster with singles, doubles and perturbative triples replaces it for a region around the defect, in the same cell and at the same k-point. It keeps about 8 to 11 virtual natural orbitals for each occupied one, with an MP2 correction for more. The rest of the crystal stays in RPA+.", "known_error": "It wasn't checked on this sort of defect, and was no nearer than r²SCAN to other guests' measured barriers. A larger region or more virtual orbitals moved it by up to 0.03 eV in five simple closed-shell hops.", "why_null": "It wasn't run, since a region of whole shells, with all the nearest neighbours of the atoms that change, would have over about 33 occupied orbitals, the limit that was set for these machines' memory.", "barrier_eV": null}], "structures": {"about": "r²SCAN's places in the smaller cell, in Å, of the atoms near the change, at the minimum and then at the saddle, where like atoms are paired by nearness. The saddle needn't lie beside the minimum, so the arrows needn't show a single hop, and an atom's periodic image may be nearer to the guest than the place that is shown.", "unit_cell_ang": [[6.114, 0.0, 0.0], [0.0, 6.114, 0.0], [0.0, 0.0, 6.114]], "supercell_ang": [[0.0, 0.0, 12.228], [12.228, 0.0, 0.0], [0.0, 12.228, 0.0]], "atoms": ["Ta 0.00 0.00 0.00 → 0.62 -0.85 -0.62", "Zn -1.50 -1.49 1.51 → -1.22 -0.94 1.22", "Te -1.51 -1.50 -1.75 → -1.69 -1.55 -1.90", "Te 1.75 -1.51 1.50 → 1.89 -1.54 1.69", "Te -1.51 1.75 1.50 → -1.44 1.77 1.44", "Te 1.61 1.61 -1.61 → 1.57 1.57 -1.57"]}, "run_times": ["r²SCAN single point, in the DFT code, 2 runs (65 atoms): 67 to 87 s each on 16 vCPUs (AMD EPYC).", "HSE06 single point, in the DFT code, 2 runs (65 atoms): 916 to 940 s each on 16 vCPUs (AMD EPYC).", "RPA+ single point on r²SCAN's orbitals, in the DFT code, 2 runs (65 atoms): 2,762 to 3,646 s each on 60 vCPUs (AMD EPYC).", "RPA+ single point on HSE06's orbitals, in the DFT code, 2 runs (65 atoms): 5,703 to 7,178 s each on 60 vCPUs (Intel Xeon)."]}